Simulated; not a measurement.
{"formula": "Y2ZrIn3", "space_group": "P4/mmm", "property": "orbital make-up of the electronic states", "method": {"name": "r²SCAN, with Löwdin's projections of the states", "program": "our DFT code", "known_error": "In our tests on 61 crystals, our DFT code and VASP agreed within 0.05 eV on a centre and 1 point on a share nine times in ten, but another choice of orbitals often changes a share by 10 to 60% of itself, and typically moves a centre by 0.1 eV, or by 0.3 for an early metal's d and 0.7 for a metal's p."}, "notes": ["Our DFT code projects the states on free atoms' orbitals, made orthogonal by Löwdin's method, and our own script averages over energy, so counts and shares are approximate.", "A shell's centre is the mean energy of the middle 80% of its filled states, over all its element's atoms, and its marks are the means around their 10% and 90% points. Its count includes its share of the bonds, so a formally empty shell has one too.", "Energies are from the Fermi level, and states are counted down to −17 eV. A shell may have gaps between its marks, so its centre is a mean and needn't be a level. Weight in a distant band can pull a mark far out, and the centre too.", "Densities of states are of both spins, and are converged to about 5%, except beside narrow peaks and in dips. Those at the Fermi level are averaged over about 0.1 eV, so beside a steep edge they take in its tail.", "The rest of the states lies in shells that aren't named, such as most elements' outer s, or in no orbital, as between the atoms. Most metals' empty p shells aren't projected on, so their neighbours' counts and shares take in part of that weight.", "The d shell of Y is wide enough to take in part of the neighbours' states, so its weight in the filled states and at the Fermi level can be too high.", "These states are calculated without spin–orbit coupling, which would split In 5p.", "The remaining notes are on the crystal's structure and ground state.", "r²SCAN can give a metal moments that are too large, or that the real one lacks, and can choose the wrong order."], "caution": "The crystal's structure or ground state is in some doubt; see the notes after the results.", "values": {"filled_shells": {"Y 4d": {"electrons_per_atom": 2.1, "centre_eV": -1.81, "lower_mark_eV": -5.4, "upper_mark_eV": -0.3}, "Zr 4d": {"electrons_per_atom": 3.1, "centre_eV": -1.52, "lower_mark_eV": -4.7, "upper_mark_eV": -0.2}, "In 5s": {"electrons_per_atom": 1.1, "centre_eV": -5.87, "lower_mark_eV": -7.7, "upper_mark_eV": -3.0}, "In 5p": {"electrons_per_atom": 2.2, "centre_eV": -2.36, "lower_mark_eV": -5.9, "upper_mark_eV": -0.8}}, "states_at_the_fermi_level_per_eV_per_atom": 0.67, "mean_states_per_eV_per_atom_in_ranges_from_the_fermi_level": {"−1.5 to 0 eV": 0.72, "−0.3 to 0 eV": 0.64, "0 to 0.3 eV": 0.59, "0 to 1.5 eV": 0.64}, "shares_at_the_fermi_level_percent": {"Y 4d": 42, "Zr 4d": 30, "In 5p": 20, "In 5s": 3, "the rest": 4}, "states_at_the_fermi_level_per_eV_per_atom_of_its_element": {"Y 4d": 0.85, "Zr 4d": 1.23, "In 5s": 0.035, "In 5p": 0.27}}, "structure": {"cell": {"a": 3.324, "c": 13.37}, "sites": [["Y", "2g", 0, 0, 0.3278], ["Zr", "1a", 0, 0, 0], ["In", "1d", 0.5, 0.5, 0.5], ["In", "2h", 0.5, 0.5, 0.1566]], "relaxed_in": "r²SCAN", "starting_structure": "a calculated one from the Alexandria database"}, "ground_state": {"method": "r²SCAN", "program": "our DFT code", "energy_above_hull_meV_per_atom": 36, "magnetic_order": "antiferromagnetic", "kind_of_order_is_decided_in_this_method": false}, "notes_on_the_results": {"notes": ["Within 1.5 eV of the Fermi level the density of states, per eV and atom and averaged over about 0.1 eV, is highest (1.00) at −1.35 eV. It stays above half of that from −2.63 to +0.33 eV, which reaches beyond those 1.5 eV. Within 1.5 eV of the Fermi level it is lowest (0.46) at +0.40 eV.", "The remaining notes are on the crystal's structure and ground state.", "The magnetic order is undecided, since the lowest states are too close to rank with confidence."]}, "run_times": {"this_property": ["Our DFT code, r²SCAN single point with density of states (6 atoms, 363 k-points, 2,000-point k-mesh for the density of states, spin-polarised): 36 s on 16 vCPUs (AMD EPYC)."]}}